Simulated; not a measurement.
{"formula": "ZnGaAlS4", "space_group": "I-4", "property": "elastic stiffness", "method": {"name": "r²SCAN, from the stresses under strains of about 1% with the atoms relaxed, at 0 K", "program": "dft", "known_error": "In our tests of r²SCAN on semiconductors and insulators without moments, the bulk modulus was typically 6% from the measured one (167 crystals), and the shear modulus 4%, mostly too high (57)."}, "notes": ["The constants are the independent ones, in Voigt's notation, with x along a and y in the plane of a and b.", "The first three moduli are a polycrystal's, as Hill's means of Reuss's and Voigt's bounds, and they give the sound speeds and the Debye temperature. The hydrostatic bulk modulus is a single crystal's, in the limit of zero pressure. The minimum conductivity is Cahill's estimate of what vibrations alone would carry in the same solid fully disordered, at high temperature, and isn't the crystal's.", "An elastically stable crystal can still have unstable vibrations.", "The remaining notes are on the crystal's structure and ground state.", "The gap in r²SCAN is typically 20 to 30% too narrow, by our tests."], "structure": {"cell": {"a": 5.311, "c": 10.383}, "sites": [["Zn", "2a", 0, 0, 0], ["Ga", "2c", 0, 0.5, 0.25], ["Al", "2b", 0, 0, 0.5], ["S", "8g", 0.2406, 0.2466, 0.6284]], "relaxed_in": "r²SCAN", "starting_structure": "a calculated one from the Materials Project"}, "values": {"bulk_modulus_GPa": 51.3, "shear_modulus_GPa": 31.5, "young_modulus_GPa": 78.3, "poisson_ratio": 0.25, "elastically_stable": true, "elastic_constants_GPa": {"C11": 74.0, "C12": 35.5, "C13": 40.5, "C33": 81.8, "C44": 44.8, "C66": 43.7, "C16": 1.2}, "density_g_per_cm3": 3.29, "hydrostatic_bulk_modulus_GPa": 51.1, "bulk_modulus_bounds_GPa": [51.1, 51.4], "shear_modulus_bounds_GPa": [28.7, 34.2], "universal_anisotropy_index": 0.97, "bulk_over_shear_modulus": 1.63, "young_moduli_along_x_y_z_GPa": [49.5, 49.5, 51.8], "linear_compressibilities_along_x_y_z_per_TPa": [7.28, 7.28, 5.02], "longitudinal_sound_speed_km_per_s": 5.32, "transverse_sound_speed_km_per_s": 3.09, "mean_sound_speed_km_per_s": 3.43, "debye_temperature_K": 371, "minimum_lattice_thermal_conductivity_W_per_m_K": 0.84}, "ground_state": {"method": "r²SCAN", "program": "dft", "energy_above_hull_meV_per_atom": 3, "magnetic_order": "none"}, "run_times": {"this_property": ["r²SCAN relaxation in a fixed cell for the elastic constants, 2 runs (7 atoms, 128 k-points, 5 steps): 25 to 27 s each on 4 vCPUs (Intel Xeon 6975P-C).", "r²SCAN relaxation in a fixed cell for the elastic constants, 2 runs (7 atoms, 128 k-points): 11 s (4 steps) and 16 s (5 steps) on 16 vCPUs.", "r²SCAN relaxation in a fixed cell for the elastic constants (7 atoms, 128 k-points, 1 step): 3 s on one H100 GPU.", "Together these used 11 vCPU-minutes and 3 s of an H100."]}}